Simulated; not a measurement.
{"step": "Si• + HF → Si–F + H", "site": "a dangling bond on Si, backed by two Si and one O", "place": "0.7 Å into the Si₀.₇₅Ge₀.₂₅ from interface 2, strained Si₀.₇₅Ge₀.₂₅(001) under SiO₂", "stack": "SiO₂ on strained Si₀.₇₅Ge₀.₂₅(001)", "series": ["a molecule that passivates one dangling bond and frees an H atom (at H111, a dangling bond on Si, backed by two Si and one O) in a stack of SiO₂ on strained Si₀.₇₅Ge₀.₂₅(001), by the molecule", "the step X• + HF → X–F + H (X is the site's own atom), at the dangling bonds in a stack of SiO₂ on strained Si₀.₇₅Ge₀.₂₅(001)", "X• + HF → X–F + H (X is the site's own atom), at the dangling bond that H111 leaves in a stack of SiO₂ on Si(001) (model 3), and in stacks of the same bonding, by the channel's share of Ge"], "model": "The clean cell has 208 atoms and is 10.9 × 10.9 Å in the plane. It repeats 18 Å of Si₀.₇₅Ge₀.₂₅ and 12 Å of amorphous SiO₂, with no vacuum. In the plane the Si₀.₇₅Ge₀.₂₅ has r²SCAN's lattice constant of Si (a = 5.444 Å). The alloy is ordered, but its atoms that bond to the film's anions are all Si, and so are those that bear H. Its band edges are those of a 16-atom cell of another order, which in r²SCAN lay within 0.06 eV (about 10% of the gap) of the mean of six random 64-atom ones. The film is one small, fully bonded network of about 2.2 g/cm³, which stands in for the glass. The channel's atoms with one, two and three bonds to O number 2, 5 and 2 at interface 1, and 2, 5 and 0 at interface 2. The cell has the bonds of a model of SiO₂ on Si(001). That is one of 48 networks that were annealed by switching bonds under a model of springs, with six H atoms on chosen sorts of site. The learned potential PET-MAD relaxed the lowest, and r²SCAN chose among eight for a low energy, a clean gap, a small field in the channel and a usual density. The cell was aged until 47 anneals and pushes with PET-MAD proposed nothing that r²SCAN put 0.01 eV lower. r²SCAN then relaxed its atoms and its period. A real interface has many local structures, and this is only one. The disorder of so small a cell leaves a built-in field of about 0.5 V/nm in the film, in HSE06, which shifts its levels with depth. The alloy's order has two planes of pure Si and two of half Ge in turn, which a trend with depth will follow. The three planes beside interface 2 have no Ge.", "method": "Plane-wave PAW DFT in our DFT code, with waves that fade out about a cutoff of 510 eV and end at 561, the one k-point (¼, ¼, ¼) and 0.01 eV of Gaussian smearing. A model of springs sketched routes for this step, with its possible partners and the sides from which they meet. A learned potential followed those, and proposed 2 routes. The meta-GGA r²SCAN took a single point at each one's top, and relaxed the ends of each, with all atoms free in a fixed lattice. It ran a climbing-image nudged elastic band of five inner images on 1 of them. The screened hybrid HSE06 then relaxed that route's ends and band again. The values in the double range-separated hybrid HISS and the long-range corrected hybrid LC-ωPBE are single points on HSE06's structures. The values in r²SCAN+rVV10 and the GGA RPBE are single points on r²SCAN's structures. The periodic images of each stage's fitted dipole are removed by this study's own model of layered dielectrics. Every functional's start, top and end were solved with a search for lower electronic states. This is one step at one site of one model, and another mechanism can be lower. The energies have no vibrations, tunnelling or temperature.", "known_errors": "Against 10 measured activation energies of H₂'s reaction with dangling bonds and of the H's loss, with zero-point terms, HSE06 was 0.35 eV off on average (16% of their size). That missed our marks, but beat predicting no change between like cases. The others' mean misses were: HISS 0.36 eV (17%), r²SCAN 0.39 eV (18%). At the Si and Ge of a channel, its barriers counted from H₂ in the gas were on average 0.33 eV too low (21%), and its energies to free an H atom 0.48 eV too high (18%). Some of the measured barriers count from H₂ dissolved in the oxide, which could move that first error by 0.1 eV (6%) either way. Those are all in Si, SiGe, SiC or SiO₂, and no other material's, passivant's or step's energy was checked. In 162 cases drawn at random, a wider search from another seed found a top over 0.1 eV lower in r²SCAN for 11, by up to 1.05 eV (65% of its barrier). In 124 cases, VASP's r²SCAN barrier on the same structures differed by 0.01 eV on average (0.9%). A site alone was relaxed once from the clean stack's structure, with no search for lower forms. ", "notes": ["In HSE06 and r²SCAN the H that is given off ends bonded to Si12, and not as a free atom."], "conventions": "The reaction energy is the end's less the start's. Each is this route's own local minimum, with the reactants or the products side by side, and their lowest form can lie well under it. Atoms keep their numbers in the clean stack, but for added ones and the site's own H, which follow those, and z runs across the layers. Each near atom is given in one periodic image, so a bond may cross the cell's edge. An IAO charge is an atom's charge in our DFT code's intrinsic atomic orbitals.", "bonds_in_HSE06": {"broken": ["Si12–Si20", "F209–H210"], "formed": ["Si1–F209", "Si12–H210"]}, "barrier_eV": {"HSE06": 0.88, "HISS": 1.02, "LC-ωPBE": 1.2, "r²SCAN": 0.78, "r²SCAN+rVV10": 0.76, "RPBE": 0.69}, "reverse_barrier_eV": {"HSE06": 1.6, "HISS": 1.75, "LC-ωPBE": 1.89, "r²SCAN": 1.69, "r²SCAN+rVV10": 1.67, "RPBE": 1.51}, "reaction_energy_eV": {"HSE06": -0.72, "HISS": -0.74, "LC-ωPBE": -0.69, "r²SCAN": -0.92, "r²SCAN+rVV10": -0.92, "RPBE": -0.82}, "eV over the neutral dangling bond alone and HF in the gas": {"start": {"HSE06": 0.43, "HISS": 0.44, "LC-ωPBE": 0.45, "r²SCAN": 0.27, "r²SCAN+rVV10": 0.11, "RPBE": 0.84}, "top": {"HSE06": 1.31, "HISS": 1.45, "LC-ωPBE": 1.65, "r²SCAN": 1.04, "r²SCAN+rVV10": 0.87, "RPBE": 1.52}, "end": {"HSE06": -0.28, "HISS": -0.3, "LC-ωPBE": -0.24, "r²SCAN": -0.65, "r²SCAN+rVV10": -0.8, "RPBE": 0.01}}, "eV over the neutral passivated site alone and a free H atom": {"start": {"HSE06": 0.11, "HISS": 0.22, "LC-ωPBE": 0.27, "r²SCAN": 0.1, "r²SCAN+rVV10": 0.04, "RPBE": 0.19}, "top": {"HSE06": 1.0, "HISS": 1.24, "LC-ωPBE": 1.47, "r²SCAN": 0.87, "r²SCAN+rVV10": 0.79, "RPBE": 0.88}, "end": {"HSE06": -0.6, "HISS": -0.51, "LC-ωPBE": -0.42, "r²SCAN": -0.82, "r²SCAN+rVV10": -0.88, "RPBE": -0.63}}, "reaction_energy_between_the_separated_parts_eV": {"HSE06": 0.32, "HISS": 0.21, "LC-ωPBE": 0.18, "r²SCAN": 0.17, "r²SCAN+rVV10": 0.08, "RPBE": 0.64}, "agreement_of_the_functionals": {"spread_of_the_barrier": "0.51 eV, or 58% of HSE06's barrier", "all_give_the_reaction_energy_one_sign": true}, "paths": {"HSE06": {"distance_along_it_angstrom": [0.0, 0.63, 1.24, 1.96, 2.59, 3.18, 3.83], "uncorrected_energy_eV": [0.0, 0.09, 0.51, 0.88, -0.26, -0.64, -0.71], "lengths_angstrom": {"Si1–F209": [2.98, 2.69, 2.52, 1.82, 1.61, 1.59, 1.59], "Si12–Si20": [2.4, 2.4, 2.41, 2.47, 2.57, 2.6, 2.82], "Si12–H210": [3.11, 3.08, 2.66, 2.36, 1.72, 1.56, 1.53], "F209–H210": [0.96, 0.95, 0.93, 1.06, 1.81, 2.22, 2.42]}}, "r²SCAN": {"distance_along_it_angstrom": [0.0, 0.63, 1.28, 1.92, 2.56, 3.11, 3.69], "uncorrected_energy_eV": [0.0, 0.08, 0.49, 0.78, -0.42, -0.84, -0.91], "lengths_angstrom": {"Si1–F209": [2.98, 2.72, 2.49, 1.87, 1.61, 1.6, 1.6], "Si12–Si20": [2.4, 2.41, 2.42, 2.47, 2.62, 2.63, 2.79], "Si12–H210": [3.12, 3.1, 2.66, 2.4, 1.73, 1.56, 1.54], "F209–H210": [0.97, 0.96, 0.94, 1.04, 1.76, 2.19, 2.42]}}}, "hydrogen's_vibrations_in_r²SCAN": {"moving_atoms_with_all_others_held": ["H210"], "harmonic_modes_per_cm": {"start": [827, 936, 3009], "top": [401, 660, 1187], "end": [478, 606, 1869]}, "note": "The top's unstable mode needs atoms that are held here, so it isn't among these, and the top's zero-point term keeps a mode too many.", "zero_point_energy_to_add_eV": {"barrier": {"H": -0.157, "D": -0.111}, "reverse_barrier": {"H": -0.044, "D": -0.031}, "reaction_energy": {"H": -0.113, "D": -0.08}}}, "rates": {"about": "Estimates as (kT/h) exp(−barrier/kT), with any zero-point term above, and with no entropy or tunnelling. They are for atoms that already lie as at that end, so the supply of a reactant isn't in them. A barrier under 0.15 eV has none, nor has a path with no top between its ends, or an end that is held or that lies over a dip. The isotope ratio is from the harmonic partition functions of the modes above. An error of 0.1 eV is a factor of 18 at 125 °C, and of 6 at 400 °C.", "forward at 125 °C": {"log10_per_second": {"HSE06": 3.8, "HISS": 2.0, "LC-ωPBE": -0.3, "r²SCAN": 5.0, "r²SCAN+rVV10": 5.3, "RPBE": 6.2}, "spread_in_decades": 6.5, "rate_over_that_with_D_for_every_moving_H": 3.2}, "forward at 400 °C": {"log10_per_second": {"HSE06": 7.7, "HISS": 6.7, "LC-ωPBE": 5.3, "r²SCAN": 8.5, "r²SCAN+rVV10": 8.6, "RPBE": 9.2}, "spread_in_decades": 3.9, "rate_over_that_with_D_for_every_moving_H": 1.8}, "reverse at 125 °C": {"log10_per_second": {"HSE06": -6.8, "HISS": -8.7, "LC-ωPBE": -10.4, "r²SCAN": -7.9, "r²SCAN+rVV10": -7.7, "RPBE": -5.6}, "spread_in_decades": 4.8, "rate_over_that_with_D_for_every_moving_H": 1.4}, "reverse at 400 °C": {"log10_per_second": {"HSE06": 1.5, "HISS": 0.4, "LC-ωPBE": -0.7, "r²SCAN": 0.8, "r²SCAN+rVV10": 1.0, "RPBE": 2.2}, "spread_in_decades": 2.9, "rate_over_that_with_D_for_every_moving_H": 1.2}}, "electrons_in_HSE06": {"gap of Si₀.₇₅Ge₀.₂₅, eV": 0.91, "start": {"iao_charges": {"F209": -0.52, "H210": 0.44, "Si1": 0.53}, "hirshfeld_spins": {"Si1": 0.43}, "localised orbitals over the valence edge of Si₀.₇₅Ge₀.₂₅": [{"eV": -0.05, "spin": "up", "filling": 1.0, "largest_shares": {"Si1": 0.37, "Si9": 0.06, "O154": 0.06}}, {"eV": 1.3, "spin": "down", "filling": 0.0, "largest_shares": {"Si1": 0.19, "Si9": 0.04, "Si10": 0.04}}]}, "top": {"iao_charges": {"F209": -0.39, "H210": 0.32, "Si1": 0.93}, "hirshfeld_spins": {"H210": 0.1, "Si12": 0.09, "Si2": 0.09, "F209": 0.08}, "localised orbitals over the valence edge of Si₀.₇₅Ge₀.₂₅": [{"eV": 0.84, "spin": "up", "filling": 1.0, "largest_shares": {"H210": 0.17, "Si20": 0.08, "Si2": 0.07, "Si12": 0.07}}]}, "end": {"iao_charges": {"F209": -0.54, "H210": -0.07, "Si1": 1.12}, "hirshfeld_spins": {"Si20": 0.31, "H210": 0.1, "Si12": 0.09, "Si3": 0.06}, "localised orbitals over the valence edge of Si₀.₇₅Ge₀.₂₅": [{"eV": 0.5, "spin": "down", "filling": 0.0, "largest_shares": {"Si20": 0.27, "H210": 0.11, "Si12": 0.07, "Si3": 0.05}}]}}, "ends_in_HSE06": {"start": [{"atom": "F209", "bonds_angstrom": {"H210": 0.96}}, {"atom": "H210", "bonds_angstrom": {"F209": 0.96}}, {"atom": "Si1", "bonds_angstrom": {"O154": 1.64, "Si10": 2.307, "Si9": 2.32}, "bond_angles_degrees": [114.8, 115.0, 121.3]}], "end": [{"atom": "F209", "bonds_angstrom": {"Si1": 1.592}}, {"atom": "H210", "bonds_angstrom": {"Si12": 1.533}}, {"atom": "Si1", "bonds_angstrom": {"F209": 1.592, "O154": 1.625, "Si9": 2.329, "Si10": 2.351}, "bond_angles_degrees": [101.1, 102.6, 105.1, 109.6, 118.5, 120.6]}]}, "near_atoms_in_HSE06_angstrom": {"start": {"H210": [0.2, -0.24, -0.75], "F209": [-0.69, 0.07, -0.58], "O187": [1.65, -0.42, -0.94], "Si12": [0.7, 2.02, 1.32], "Si1": [-1.23, -2.64, 0.54], "Si2": [2.3, 0.73, 0.12], "Si9": [-2.11, -0.75, 1.58], "Si17": [-0.64, 0.66, 2.76], "O156": [-2.97, 1.04, -1.04], "O207": [-1.14, 1.24, -3.01], "Si133": [1.88, -0.74, -2.55], "O178": [0.42, -0.89, -3.21], "O154": [-1.35, -2.85, -1.08], "Si139": [-2.18, 2.02, -2.04], "O160": [-1.33, 3.15, -1.26], "Si6": [-3.66, 0.41, 0.27], "Si3": [-0.49, 3.67, 0.06], "Si10": [0.71, -3.45, 1.49], "Si142": [-0.68, 0.04, -3.96], "Si20": [2.08, 3.39, 2.73], "Si129": [-2.43, -3.55, -2.08], "O189": [-3.28, -2.34, -2.76], "Si22": [-3.42, -2.05, 2.99], "Si19": [-0.65, -4.79, 2.88], "O185": [-3.41, -4.53, -1.24]}, "top, those over 0.1 Å from the start": {"H210": [0.0, 0.0, 0.0], "F209": [-0.46, -0.72, -0.63], "O187": [1.95, -0.53, -1.02], "Si12": [0.66, 1.92, 1.21], "Si1": [-0.96, -2.16, 0.37], "Si9": [-2.22, -0.76, 1.71], "O156": [-2.73, 0.95, -0.92], "O207": [-1.04, 1.17, -2.9], "Si133": [1.99, -0.77, -2.61], "O178": [0.51, -0.93, -3.24], "O154": [-1.52, -2.99, -0.89], "Si22": [-3.5, -2.12, 3.04], "O185": [-3.51, -4.61, -1.29]}, "end, those over 0.1 Å from the start": {"H210": [-0.39, 1.04, 0.0], "F209": [-0.54, -1.16, -0.98], "O187": [1.89, -0.52, -1.01], "Si12": [0.46, 1.81, 1.02], "Si1": [-0.96, -2.16, 0.19], "Si2": [2.31, 0.68, 0.04], "O156": [-2.78, 1.01, -0.95], "O207": [-1.01, 1.18, -2.89], "Si133": [1.99, -0.76, -2.61], "O178": [0.56, -0.91, -3.34], "O154": [-1.78, -3.29, -0.64], "O160": [-1.34, 3.25, -1.33], "Si10": [0.67, -3.34, 1.4], "Si129": [-2.57, -3.72, -1.99], "O189": [-3.22, -2.4, -2.69], "Si19": [-0.69, -4.71, 2.78], "O185": [-3.69, -4.73, -1.38]}}, "other_routes_in_r²SCAN": ["Its end relaxed to quite another structure."], "run_times": ["r²SCAN relaxation in our DFT code (208 atoms): 37 s on 16 vCPUs (AMD EPYC).", "r²SCAN single point with a search for lower states in our DFT code, 6 runs (207 to 209 atoms): 84 to 370 s each on 16 vCPUs (AMD EPYC, Intel Xeon).", "sketches of the reaction's routes from a model of springs: 2 s on 2 vCPUs (AMD EPYC).", "searches for saddles and their ends with a learned potential, and not DFT (209 atoms): 80 s on one shared H100.", "r²SCAN single point in our DFT code, 2 runs (209 atoms): 56 to 123 s each on 16 vCPUs (AMD EPYC, Intel Xeon).", "r²SCAN relaxation of a reaction's end in our DFT code, 6 runs (207 to 209 atoms): 76 to 458 s each on 16 vCPUs (AMD EPYC, Intel Xeon).", "r²SCAN elastic band in our DFT code (209 atoms): 1,597 s on 16 vCPUs (AMD EPYC).", "HSE06 relaxation in our DFT code (208 atoms): 221 s on 16 vCPUs (AMD EPYC).", "HSE06 single point with a search for lower states in our DFT code (208 atoms): 34 s on one H100.", "HSE06 relaxation of a reaction's end in our DFT code, 4 runs (207 to 209 atoms): 13 to 29 s each on one H200.", "HSE06 elastic band in our DFT code (209 atoms): 202 s on one H200.", "HSE06 single point with a search for lower states in our DFT code, 5 runs (207 to 209 atoms): 26 to 37 s each on one H200.", "HISS single point with a search for lower states in our DFT code, 6 runs (207 to 209 atoms): 42 to 58 s each on one H200.", "RPBE single point with a search for lower states in our DFT code, 6 runs (207 to 209 atoms): 51 to 110 s each on 16 vCPUs (AMD EPYC).", "r²SCAN+rVV10 single point with a search for lower states in our DFT code, 6 runs (207 to 209 atoms): 75 to 327 s each on 16 vCPUs (AMD EPYC, Intel Xeon).", "LC-ωPBE single point with a search for lower states in our DFT code, 6 runs (207 to 209 atoms): 62 to 97 s each on one H200.", "r²SCAN displacements of hydrogen in our DFT code, 3 runs (209 atoms): 221 to 351 s each on 16 vCPUs (AMD EPYC, Intel Xeon)."]}